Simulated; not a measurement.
{"formula": "Sc2RhZn", "space_group": "Fm-3m", "property": "relaxed structure and formation energy", "method": {"name": "r²SCAN", "program": "dft", "known_error": "On alloys and other crystals with few anions or none in our tests, it missed measured formation enthalpies by 0.05 eV per atom and volumes by 1.5% on average. Its competing phases and elements may have used any of our builds. Put on one zero, their energies agreed within 0.13 meV per atom in nine of ten, but about one magnetic run in fifty ended in another state."}, "notes": ["A learned potential took the relaxation's first steps, and DFT finished it. No distortion of lower symmetry was looked for, except any that an order of spins or orbitals brings, so the crystal may be unstable against one.", "The hull is built from a list of measured and predicted phases of these elements, in the same method. Most of those were relaxed by a learned potential and then loosely by DFT, which in a few left the potential's cell as it was.", "In our tests the cohesive energies of 22 transition metals missed by 0.4 eV per atom on average, and a compound carries its elements' errors in proportion.", "The states at the Fermi level are averaged over about 0.1 eV.", "The formation energy is relative to hcp Sc (ferromagnetic in r²SCAN, unlike the real metal; the moments lower that metal by about 40 meV per Sc atom), fcc Rh and hcp Zn."], "structure": {"cell": {"a": 6.535}, "sites": [["Sc", "8c", 0.25, 0.25, 0.25], ["Rh", "4a", 0, 0, 0], ["Zn", "4b", 0.5, 0.5, 0.5]], "relaxed_in": "r²SCAN", "before_relaxation": {"source": "a calculated one from the Alexandria database", "space_group": "Fm-3m", "cell": {"a": 6.569}, "sites": [["Sc", "8c", 0.25, 0.25, 0.25], ["Rh", "4a", 0, 0, 0], ["Zn", "4b", 0.5, 0.5, 0.5]]}}, "values": {"formation_energy_eV_per_atom": -0.702, "energy_above_hull_meV_per_atom": 39, "cohesive_energy_eV_per_atom": 4.44, "band_gap_eV": 0.0, "states_at_fermi_level_per_eV_per_atom": 0.56, "unenhanced_sommerfeld_coefficient_mJ_per_K2_per_mol_of_atoms": 1.31, "density_g_per_cm3": 6.14, "volume_Å3_per_atom": 17.45, "magnetic_order": "none", "dimensions_of_bonding": 3, "is_polar": false, "nearest_neighbours_Å": {"Sc–Rh": 2.83, "Sc–Zn": 2.83}, "neighbours": {"Sc": "4 Zn at 2.83 Å, 4 Rh at 2.83 Å and 6 Sc at 3.27 Å", "Rh": "8 Sc at 2.83 Å and 6 Zn at 3.27 Å", "Zn": "8 Sc at 2.83 Å and 6 Rh at 3.27 Å"}, "lowest_mixture_of_other_formulas": [{"formula": "Sc6RhZn5", "space_group": "Cmmm", "share_of_atoms": 0.6, "formation_energy_eV_per_atom": -0.519, "structure_is_from": "Alexandria"}, {"formula": "ScRh", "space_group": "Pm-3m", "share_of_atoms": 0.4, "formation_energy_eV_per_atom": -1.075, "structure_is_from": "the Materials Project"}], "energy_above_that_mixture_meV_per_atom": 39}, "notes_on_the_results": {"notes": ["Another structure of this formula, one built by analogy with a form of Sc₂RhCu, in space group Pmma, lies 30 meV per atom below the crystal. That structure has a formation energy of −0.732 eV per atom and 17.5 Å³ per atom, and is listed with 8 atoms in its primitive cell. On its own mesh of k-points, that structure's gap is zero in r²SCAN.", "The relaxed crystal is itself among the listed phases, one built by analogy with a form of Sc₂IrZn.", "No lower state came from starting with parallel spins."]}, "run_times": {"relaxation_and_ground_state": ["The learned potential PET-MAD, first guess at the structure, which DFT may not use (4 atoms): 17 s on 4 vCPUs (AMD EPYC).", "r²SCAN single point, 4 runs (4 atoms): from 5 s to 8 s (both of those: 8×8×8 k-mesh, spin-polarised, light settings) on 4 vCPUs, summing to 25 s.", "r²SCAN relaxation, 2 runs (4 atoms, 4 steps): 9 s (8×8×8 k-mesh) and 18 s (15×15×15 k-mesh) on 4 vCPUs (Intel Xeon).", "r²SCAN single point with band energies (4 atoms, 9×9×9 k-mesh, bands at 108 k-points): 8 s on 4 vCPUs (Intel Xeon).", "Together these used 5.1 vCPU-minutes."]}}